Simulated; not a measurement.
{"fragment": "SiH2Cl", "formula": "SiH2Cl", "covered_by": "(Cp)*, 7 in the cell, or 3.9 a nm²", "abbreviations": {"Cp": "cyclopentadienyl, C5H5"}, "face": "C54-TiSi₂(111)", "about": "Part of a network of reactions for the thermal atomic layer deposition of TiSi2 on itself. The slab was cut from the crystal at rev-vdW-DF2's lattice (a = 4.805, b = 8.267, c = 8.541 Å), and is 6.9 Å thick, with its lowest 42% of atoms held and Si outermost. In rev-vdW-DF2 it had the lowest surface energy of 26 endings of 9 low-index faces that aren't polar, each in its smallest cell, at chemical potentials midway between those of the film's equilibria with its two neighbouring solids. In rev-vdW-DF2's tests of this slab with Cl, CO and an adatom, a finer k-mesh than the energies' moved an energy of adsorption by up to 0.01 eV (1.1%), a wider cell (where the site was the same) by 0.006 eV (0.5%), and more held layers by 0.04 eV (3.5%), where the percentages are of those energies' mean size. The film is taken to be this form of the crystal, though it may grow in another, or be amorphous.", "method": "Plane-wave PAW DFT in our DFT code. rev-vdW-DF2 made the structures and vibrations, from starts that learned potentials proposed, and r²SCAN+rVV10, optB88-vdW and RPBE are single points on those structures. optB88-vdW is close kin to rev-vdW-DF2, so their agreement shows little. RPBE has no dispersion, so it binds large fragments too weakly, to the slab and to each other. A star marks what is adsorbed. Energies are electronic, with no zero-point energy unless they say so. PET-MAD ran with D3 dispersion. The slab is Ti32Si64, with its lowest 40 atoms held, in a cell of 1.82 nm² by 25 Å, with a dipole correction. Its k-mesh is 2×2 shifted for structures and 2×2 shifted for energies, which are extrapolated from a Gaussian smearing of 0.2 eV. Each energy had a search for lower electronic states. rev-vdW-DF2's also tested for a magnet, and the other methods have spin only where it found one. In a bond or a structure the slab's atoms are marked (s) and the layer's (l), and z is from the slab's highest atom under the layer alone. Atoms count as bonded within 1.22 times the sum of their covalent radii plus 0.1 Å, and hollows of different stacking aren't told apart. Wavenumbers are with the slab held still, so by the reduced mass the stretch of a bond to one of its atoms is too low, by up to about half where that atom is much the lighter. The layer is held still too, so the stretch of a heavy atom's bond to one of its light atoms can be several times too low. The layer's copies are spectators, and whatever the equation names is added to them. Every structure has that same count, which stay whole on the slab but are arranged anew, and its energy is taken against the layer alone, as its own search arranged it, which needn't be the lowest way. What is added can squeeze the spectators into the rest of a small cell, which can cost more than on a wide face at this coverage. Only a metal atom that is added, bare or in a complex, may bond to spectators, and not if one of its ligands is their like. Any other bond to one counts as another species, and so as another step. Whether such a layer would form, or last at a process's temperature, isn't tested here.", "the_layer_alone_in_rev-vdW-DF2": {"copies_by_their_bonds": {"C to 1 Si": 6, "C to 1 Si and 1 Ti; H to 1 Ti": 1}}, "known_errors": ["Against 9 binding energies of H, O and small molecules on Ru, Rh and Ir, derived from measurements, the mean absolute error was 0.33 eV (29% of the mean size) in rev-vdW-DF2, 0.49 (43%) in r²SCAN+rVV10, 0.33 (29%) in optB88-vdW and 0.29 (25%) in RPBE. In rev-vdW-DF2, all of them were too strong. RPBE's error is mostly that of NH₃ and two alkanes, which it binds too weakly or not at all. In rev-vdW-DF2, 7 differences between them of over 0.2 eV (0.61 on average) were 25% off, and 100% had the right sign. So rev-vdW-DF2 missed our pass mark (0.2 eV and 25%, with differences under 50% off and 85% right in sign). Trends between faces are barely tested. No measured case had a halogen, a precursor or a large ligand, or was on Mo or a compound.", "That check is of clean faces. Among spectators only two values were checked, water's binding among O on Ru and CO's barrier to burning among O on Rh (with 0.44 of a layer, against the measured 0.5), and the mean absolute error was 0.18 eV (20% of the mean size) in rev-vdW-DF2, 0.33 (37%) in r²SCAN+rVV10, 0.18 (21%) in optB88-vdW and 0.27 (30%) in RPBE. These are too few for a pass.", "A lower arrangement may exist. A fragment that is no step's reactant has seldom had such a start.", "Of 161 random states and tops on covered faces, a search twice as long from another seed found one lower by over 0.1 eV for 29 (18%), by 1.12 eV at most, and only a higher one for 25. It found one for 1 of the 2 that had none.", "In 14 random cases with no spin in the narrower cells, VASP's r²SCAN+rVV10 gave the saddles' heights over their two ends within 0.008 eV of this program's on average (1.0% of their mean size), and 0.04 eV at worst."], "search": "The learned potential PET-MAD relaxed 72 starts, and then 48 changes to the lowest. Some were set aside, as a spectator rose out of contact with the slab (23 starts); it bonded to a spectator (12 starts); it broke up (6 starts); one of the slab's atoms left its site (5 starts); two spectators came within bonding distance (4 starts). Another learned potential relaxed the lowest again. DFT relaxed 4 of the proposed structures.", "reaction": "SiH4(g) + HCl(g) → SiH2Cl* + 1.5 H2(g)", "its_energy_eV": {"covered": {"rev-vdW-DF2": -0.9, "r²SCAN+rVV10": -1.02, "optB88-vdW": -0.82, "RPBE": 0.35, "range": "1.37 eV, 177% of their mean size (0.20 eV without RPBE)", "signs": "differ, but only by RPBE's"}, "clean": {"rev-vdW-DF2": -1.35, "r²SCAN+rVV10": -1.34, "optB88-vdW": -1.35, "RPBE": -0.68}}, "rise_from_the_clean_face_eV": {"rev-vdW-DF2": 0.44, "r²SCAN+rVV10": 0.32, "optB88-vdW": 0.52, "RPBE": 1.03, "range": "0.71 eV, 123% of their mean size (0.20 eV without RPBE)", "signs": "agree"}, "in_rev-vdW-DF2": {"bonded": "Si to 1 Si and 1 Ti; H to 1 Ti", "bonded_on_the_clean_face": "Si to 2 Si and 1 Ti", "bonds_to_the_slab_Å": {"Si1–Si(s)": [2.28], "Si1–Ti(s)": [2.83], "H2–Ti(s)": [1.93]}, "own_bonds_Å": {"Si1–H2": 1.57, "Si1–H3": 1.49, "Si1–Cl4": 2.09}, "bader_charge_e": -0.36, "bader_charges_e": {"Si1": 1.66, "H2": -0.66, "H3": -0.62, "Cl4": -0.74}, "work_function_eV": {"the_layer_alone": 4.3, "with_it": 4.16}, "wavenumbers_cm-1": "59 71 104 206 299 453 493 672 733 1210 1638 2142", "to_the_nearest_spectators_Å": ["H3–H(l) 2.64", "Si1–H(l) 2.88", "Si1–H(l) 3.04"], "structure_Å": "Si1 0.00 0.00 1.38; H2 1.20 0.69 0.64; H3 0.63 -1.23 1.94; Cl4 -0.33 1.24 3.03; Ti(s) 0.79 0.70 -1.24; Si(s) -1.57 -0.05 -0.27; H(l) 2.99 -2.39 2.15; H(l) -1.17 -2.61 1.72; H(l) 2.65 0.04 2.86"}, "notes": ["Some of the clean face's values are from a cell of another width."], "run_times": ["a search for a fragment's layers with the learned potential PET-MAD (216 atoms): 9,488 s on 16 vCPUs (AMD EPYC).", "anneals by molecular dynamics, and relaxations with a learned potential, and not DFT (166 atoms): 108 s on one shared H100.", "relaxations with a learned potential, and not DFT, 2 runs (166 to 170 atoms): 3 s each on one shared H100.", "rev-vdW-DF2 relaxation of a slab in our DFT code, 8 runs (166 to 170 atoms): 310 to 1,106 s each on 16 vCPUs (AMD EPYC, Intel Xeon).", "rev-vdW-DF2 single point on a slab in our DFT code, with a search for lower electronic states, 3 runs (166 to 170 atoms): 70 to 337 s each on 16 vCPUs (AMD EPYC, Intel Xeon).", "a search for a fragment's poses with the learned potential PET-MAD (100 atoms): 168 s on 16 vCPUs (Intel Xeon).", "a search for a fragment's poses among spectators with the learned potential PET-MAD (170 atoms): 2,203 s on 16 vCPUs (Intel Xeon).", "r²SCAN+rVV10 single point on a slab in our DFT code, with a search for lower electronic states, 2 runs (166 to 170 atoms): 147 to 165 s each on 16 vCPUs (AMD EPYC).", "optB88-vdW single point on a slab in our DFT code, with a search for lower electronic states, 2 runs (166 to 170 atoms): 43 to 44 s each on 16 vCPUs (AMD EPYC).", "RPBE single point on a slab in our DFT code, with a search for lower electronic states, 2 runs (166 to 170 atoms): 40 to 97 s each on 16 vCPUs (AMD EPYC, Intel Xeon).", "rev-vdW-DF2 force constants of an adsorbate by finite differences in our DFT code (170 atoms): 653 s on 16 vCPUs (Intel Xeon)."]}